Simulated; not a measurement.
{"formula": "SrAg2MnCl6", "space_group": "R-3", "property": "band gap", "method": {"name": "HSE06, without phonons or spin–orbit coupling", "program": "dft"}, "notes": ["The least direct gap is taken within one spin.", "Excitations within a partly filled d shell can absorb light far below this gap.", "Coordinates of k are in the reciprocal axes of the conventional cell.", "The remaining notes are on the crystal's structure and ground state.", "r²SCAN+U+rVV10 can choose the wrong magnetic order, or give one to a crystal that really has none."], "caution": "The crystal's structure or ground state is in some doubt; see the notes after the results.", "structure": {"cell": {"a": 6.714, "c": 19.647}, "sites": [["Ag", "6c", 0, 0, 0.1864], ["Sr", "3a", 0, 0, 0], ["Mn", "3b", 0, 0, 0.5], ["Cl", "18f", 0.0157, 0.3666, 0.2414]], "relaxed_in": "r²SCAN+U+rVV10 (U = 1.7 eV on Mn)", "starting_structure": "a calculated one from the Alexandria database"}, "values": {"band_gap_eV": 4.51, "gap_type": "indirect", "valence_top_at": "zone-boundary point k = (0, 0, 1.5)", "conduction_bottom_at": "Γ", "least_direct_gap_eV": 4.56, "least_direct_gap_at": "Γ", "sizes_of_the_largest_moments_within_atomic_spheres_μB": {"Mn": 4.51}}, "ground_state": {"method": "r²SCAN+U+rVV10", "program": "dft", "energy_above_hull_meV_per_atom": 50, "band_gap_eV": 3.51, "magnetic_order": "ferromagnetic", "kind_of_order_is_decided_in_this_method": false}, "notes_on_the_results": {"notes": ["Both edges belong to the majority spin.", "The remaining notes are on the crystal's structure and ground state.", "The magnetic order is undecided, since the lowest states are too close to rank with confidence.", "The gap depends on the order: in r²SCAN+U+rVV10 and on the same k-points, another state, with opposed spins and no net moment, has a gap that is 0.09 eV wider."], "on_the_method": {"known_error": "We have no test on such salts of divalent manganese, and in our tests on ten ionic halides without moments, to which it gave 4 to 6 eV, HSE06 was 1.1 to 2.6 eV narrower than the measured band gap."}}, "run_times": {"this_property": ["HSE06 single point with band energies (10 atoms, 25 k-points, bands at 4 k-points, spin-polarised): 25 s on 16 vCPUs (Intel Xeon)."]}}